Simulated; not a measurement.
{"material": "amorphous SiO₂/largely crystalline HfO₂ with an oxide layer of 75% Li and 25% Ga", "family": "dipole layers between amorphous silica and largely crystalline hafnia", "design": {"dopant": "Li", "codopant": "Ga", "share": 25}, "added_cations_1e14_per_cm2": {"Ga": 1.81, "Li": 5.44}, "method": "Learned potentials made this structure. NEP89 quenched the two films, and PET-MAD relaxed them, and then, with every mass set to 25 u, melted the middle of the stack at 5000 K, held it at 3200 K for 4.5 ps, cooled it to 1400 K in 9 ps and then to 100 K, and relaxed it. r²SCAN at 500 eV (PAW, Γ point, dipole correction) then relaxed it for up to 12 steps, towards 0.12 eV/Å. Atoms tagged 0 stayed where the potentials put them, and those tagged 2 moved as one body. The undoped stacks' and crystalline oxides' values were calculated beforehand in the DFT code, with the same PAW files. A threshold shift is the vacuum step of a blank, which is the same stack with a layer of HfO₂, less this stack's.", "check_against_measurements": "This method missed its check: for six elements, differences between mean shifts were 0.32 V off, where 0.25 was allowed and predicting no change gives 0.44. That supports a large change's direction, and not its size. The other quantities are unchecked. No measured shift was compared for Ga. No measured shift was compared for Li.", "limits": "There is no silicon channel, gate metal or fixed charge, and the layer was put at the interface by hand. The potentials have no explicit long-range electrostatics. PET-MAD's energies favour large dipoles more than r²SCAN's do, so it probably exaggerates differences between layers. The slab's free faces can set its gap. The melt's height is fixed by an assumed volume for each oxide, which the added thickness mostly repeats.", "note": "This is one small glass. Its step scatters from glass to glass by 0.6 to 1.2 V, depending on the layer, so only the mean of many is a prediction. A state's shares are as the DFT code divides it among the atoms, and another division would give other shares.", "zero_of_the_shifts": "The blank only adds HfO₂ to HfO₂, which should shift nothing, yet its vacuum step lies 0.26 ± 0.05 V from that of the stack with no layer, for an unknown cause. So the zero of these shifts is unsure by about that much, and those from the blank were mostly more negative than the measured ones.", "threshold_shift_of_all_cells_V": {"mean": -0.715, "standard_error": 0.075, "cells": 126, "mean_from_the_stack_with_no_layer": -0.449}, "r2SCAN": {"vacuum_step_hafnia_less_silica_eV": 0.022, "slab_gap_eV": 3.529, "highest_filled_state_shares": {"O": 0.95, "Si": 0.0, "Hf": 0.05, "Li": 0.0, "Ga": 0.0}, "lowest_empty_state_shares": {"O": 0.58, "Si": 0.12, "Hf": 0.02, "Li": 0.06, "Ga": 0.23}, "threshold_shift_V": -0.569, "largest_force_left_eV_per_angstrom": 0.06, "dopants": {"Ga": {"effective_coordination_number": 3.42, "oxygen_bond_angstrom": 1.845, "share_of_its_oxygens_on_Si": 0.86, "share_of_its_oxygens_on_Hf": 0.14}, "Li": {"effective_coordination_number": 2.71, "oxygen_bond_angstrom": 1.963, "share_of_its_oxygens_on_Si": 0.65, "share_of_its_oxygens_on_Hf": 0.47}}, "Si_O_Si_bridges": 42, "oxygens_on_one_Si": 12, "O_O_bonds": 0}, "structure_from_the_learned_potentials": {"cell_angstrom": [10.5, 10.5, 28.0], "elements": "O O Si Si O O O O O Si O O O Si Si Si O O Si O Si O O Si O Si O Si O O O O O O O Si Si O Si O Si Si Si O O O Si Si O Si O O O O Si O O Si O O O O O O Si O O O O O Si O Hf O O O O Hf Hf Hf O O O O O Hf O Hf O Hf O O O O Hf Hf O O Hf O O O Hf Hf Hf O O O O Hf O O Hf O O Hf Hf O O O O O O O O Hf O Hf O O O O Hf O O O Hf Hf O Hf O O Hf O Li O Li O O Ga Li Li Ga Li O O Li O", "tags": "01011100010100111110101100111011011000000010000101000001101110110101001122121222111121212111222212121112122211222112112212211112111212212221121211111111111111", "positions_angstrom": [[4.548, 9.423, 6.42], [9.814, 3.453, 9.526], [1.286, 8.733, 9.029], [0.482, 2.388, 9.91], [3.706, 1.87, 13.882], [4.273, 1.022, 11.458], [8.358, 1.677, 8.59], [8.595, 7.397, 7.883], [8.01, 4.345, 7.695], [4.08, 6.588, 10.411], [7.079, 8.586, 5.93], [0.114, 1.303, 11.059], [4.397, 6.359, 8.807], [4.321, 5.8, 7.31], [7.698, 0.424, 13.518], [3.609, 0.567, 12.892], [8.914, 8.563, 10.289], [8.373, 4.454, 12.209], [9.329, 5.647, 11.648], [0.946, 1.65, 8.572], [9.345, 7.319, 9.305], [2.76, 8.645, 8.341], [6.281, 1.098, 9.991], [3.07, 3.376, 14.084], [8.089, 6.135, 5.704], [7.242, 4.876, 6.351], [9.014, 1.444, 13.584], [5.721, 1.837, 11.323], [2.407, 6.611, 15.111], [6.336, 0.711, 5.448], [5.382, 6.569, 11.404], [3.412, 7.953, 11.033], [6.229, 2.314, 7.487], [1.074, 1.601, 16.971], [4.179, 4.553, 14.334], [0.662, 1.818, 6.961], [0.393, 9.435, 6.354], [3.767, 2.085, 8.422], [6.037, 2.273, 5.89], [2.039, 2.406, 6.385], [8.977, 3.139, 8.159], [6.831, 1.205, 8.488], [0.86, 10.449, 11.585], [0.237, 0.528, 6.055], [6.647, 10.227, 7.867], [4.456, 2.57, 5.749], [3.451, 2.866, 7.004], [9.013, 8.631, 11.924], [1.895, 8.942, 5.912], [1.827, 4.537, 11.423], [9.952, 2.892, 6.876], [6.951, 3.549, 5.378], [3.434, 4.455, 7.287], [9.718, 8.455, 5.761], [8.378, 7.651, 6.296], [5.451, 3.373, 11.123], [1.728, 3.297, 10.377], [3.227, 8.516, 6.767], [10.393, 9.394, 12.313], [2.272, 3.823, 12.764], [2.025, 0.327, 12.622], [3.613, 6.975, 6.44], [4.836, 7.159, 14.181], [3.017, 5.376, 10.737], [6.135, 9.835, 6.37], [8.921, 5.974, 10.102], [0.512, 7.299, 9.205], [9.071, 7.075, 12.447], [0.296, 9.447, 7.967], [5.799, 5.492, 6.744], [3.932, 6.054, 14.981], [1.493, 9.737, 10.27], [1.478, 0.068, 21.092], [5.312, 8.822, 20.613], [9.17, 7.097, 18.889], [0.109, 0.072, 22.565], [1.202, 7.118, 18.916], [9.315, 1.817, 22.192], [1.477, 7.068, 21.091], [9.315, 8.816, 22.195], [7.95, 3.741, 15.073], [1.971, 3.458, 15.251], [3.94, 0.036, 18.862], [4.362, 9.701, 13.356], [5.358, 7.071, 22.571], [7.907, 7.085, 17.342], [8.169, 0.067, 22.621], [5.236, 5.386, 18.429], [2.59, 1.818, 20.808], [10.407, 5.386, 18.443], [6.434, 3.55, 18.935], [6.421, 1.834, 16.985], [0.11, 7.07, 22.566], [8.169, 3.568, 22.619], [4.062, 8.816, 22.196], [6.726, 7.068, 21.097], [9.435, 5.827, 16.716], [0.062, 5.324, 20.608], [2.515, 0.01, 17.452], [7.838, 1.818, 20.809], [8.959, 8.817, 16.895], [6.7, 1.51, 12.647], [7.69, 3.442, 17.024], [1.477, 3.568, 21.092], [5.117, 8.806, 18.488], [8.169, 7.067, 22.622], [5.358, 0.07, 22.57], [7.838, 5.319, 20.808], [1.565, 5.273, 17.215], [5.087, 1.85, 18.474], [7.84, 8.817, 20.809], [5.358, 3.57, 22.571], [4.061, 5.317, 22.197], [4.288, 5.968, 16.572], [1.171, 3.422, 18.937], [4.062, 1.816, 22.198], [7.683, 0.001, 17.09], [6.492, 7.098, 18.954], [0.063, 8.822, 20.609], [5.312, 5.322, 20.614], [3.936, 7.085, 18.735], [0.109, 3.569, 22.564], [2.917, 3.569, 22.619], [3.769, 8.934, 16.846], [8.946, 1.67, 16.772], [10.207, 1.773, 18.484], [3.978, 3.74, 18.369], [6.727, 0.067, 21.098], [6.46, 0.041, 18.841], [9.135, 0.053, 18.698], [9.211, 3.634, 18.395], [2.917, 0.067, 22.62], [2.532, 7.185, 17.241], [0.062, 1.823, 20.606], [2.591, 8.818, 20.805], [1.186, 0.055, 18.999], [9.314, 5.318, 22.194], [6.726, 3.568, 21.097], [5.311, 1.823, 20.613], [2.333, 3.308, 17.258], [1.259, 8.856, 17.025], [2.916, 7.068, 22.618], [10.311, 8.836, 18.489], [2.59, 5.318, 20.807], [10.234, 1.637, 15.409], [7.86, 9.57, 12.576], [6.259, 4.92, 11.69], [7.233, 10.5, 14.974], [3.62, 1.686, 16.981], [4.48, 7.974, 12.571], [3.918, 3.39, 9.807], [3.572, 0.62, 9.466], [8.263, 3.131, 13.475], [0.81, 5.513, 15.459], [6.438, 8.692, 16.92], [0.418, 5.282, 11.717], [5.236, 8.925, 15.328], [6.785, 5.325, 17.088]]}, "structure_after_r2SCAN": {"cell_angstrom": [10.5, 10.5, 28.0], "elements": "O O Si Si O O O O O Si O O O Si Si Si O O Si O Si O O Si O Si O Si O O O O O O O Si Si O Si O Si Si Si O O O Si Si O Si O O O O Si O O Si O O O O O O Si O O O O O Si O Hf O O O O Hf Hf Hf O O O O O Hf O Hf O Hf O O O O Hf Hf O O Hf O O O Hf Hf Hf O O O O Hf O O Hf O O Hf Hf O O O O O O O O Hf O Hf O O O O Hf O O O Hf Hf O Hf O O Hf O Li O Li O O Ga Li Li Ga Li O O Li O", "tags": "01011100010100111110101100111011011000000010000101000001101110110101001122121222111121212111222212121112122211222112112212211112111212212221121211111111111111", "positions_angstrom": [[4.548, 9.423, 6.42], [9.79, 3.452, 9.528], [1.286, 8.733, 9.029], [0.545, 2.479, 9.875], [3.74, 1.884, 13.807], [4.227, 1.047, 11.394], [8.358, 1.677, 8.59], [8.595, 7.397, 7.883], [8.01, 4.345, 7.695], [4.126, 6.667, 10.403], [7.079, 8.586, 5.93], [0.316, 1.441, 11.096], [4.397, 6.359, 8.807], [4.321, 5.8, 7.31], [7.62, 0.421, 13.41], [3.634, 0.568, 12.853], [8.918, 8.593, 10.233], [8.36, 4.496, 12.198], [9.311, 5.685, 11.647], [0.946, 1.65, 8.572], [9.348, 7.324, 9.3], [2.76, 8.645, 8.341], [6.256, 1.114, 9.972], [3.027, 3.361, 13.907], [8.089, 6.135, 5.704], [7.242, 4.876, 6.351], [8.944, 1.425, 13.486], [5.661, 1.884, 11.265], [2.242, 6.567, 14.884], [6.336, 0.711, 5.448], [5.438, 6.621, 11.372], [3.543, 8.1, 10.935], [6.229, 2.314, 7.487], [0.86, 1.543, 16.741], [4.078, 4.602, 14.034], [0.662, 1.818, 6.961], [0.393, 9.435, 6.354], [3.767, 2.085, 8.422], [6.037, 2.273, 5.89], [2.039, 2.406, 6.385], [8.977, 3.139, 8.159], [6.831, 1.205, 8.488], [0.889, 10.489, 11.583], [0.237, 0.528, 6.055], [6.647, 10.227, 7.867], [4.456, 2.57, 5.749], [3.451, 2.866, 7.004], [8.983, 8.684, 11.864], [1.895, 8.942, 5.912], [1.812, 4.612, 11.359], [9.952, 2.892, 6.876], [6.951, 3.549, 5.378], [3.434, 4.455, 7.287], [9.718, 8.455, 5.761], [8.378, 7.651, 6.296], [5.396, 3.418, 11.05], [1.735, 3.546, 10.124], [3.227, 8.516, 6.767], [10.321, 9.508, 12.272], [2.226, 3.617, 12.532], [2.062, 0.225, 12.652], [3.613, 6.975, 6.44], [4.718, 7.181, 14.109], [3.009, 5.553, 10.863], [6.135, 9.835, 6.37], [8.923, 5.984, 10.092], [0.512, 7.299, 9.205], [9.056, 7.136, 12.407], [0.296, 9.447, 7.967], [5.799, 5.492, 6.744], [3.776, 6.036, 14.8], [1.469, 9.744, 10.263], [1.239, -0.022, 20.889], [5.074, 8.733, 20.41], [8.942, 7.0, 18.689], [-0.13, -0.018, 22.362], [0.978, 7.038, 18.705], [9.076, 1.728, 21.99], [1.238, 6.978, 20.888], [9.076, 8.727, 21.992], [7.6, 3.674, 14.903], [1.928, 3.471, 15.057], [3.705, -0.062, 18.666], [4.457, 9.747, 13.301], [5.119, 6.981, 22.368], [7.694, 7.004, 17.142], [7.93, -0.022, 22.418], [5.022, 5.301, 18.241], [2.35, 1.728, 20.606], [10.181, 5.306, 18.233], [6.209, 3.453, 18.726], [6.191, 1.724, 16.801], [-0.129, 6.981, 22.363], [7.93, 3.479, 22.417], [3.823, 8.727, 21.993], [6.487, 6.979, 20.894], [9.239, 5.764, 16.497], [-0.177, 5.234, 20.405], [2.298, -0.073, 17.253], [7.598, 1.729, 20.606], [8.754, 8.733, 16.709], [6.652, 1.572, 12.572], [7.446, 3.342, 16.865], [1.238, 3.479, 20.889], [4.895, 8.719, 18.296], [7.93, 6.978, 22.419], [5.119, -0.02, 22.367], [7.599, 5.23, 20.605], [1.343, 5.198, 17.003], [4.859, 1.753, 18.284], [7.601, 8.728, 20.606], [5.119, 3.48, 22.368], [3.822, 5.228, 21.994], [4.066, 5.841, 16.386], [0.948, 3.339, 18.73], [3.823, 1.727, 21.995], [7.48, -0.08, 16.946], [6.262, 7.02, 18.749], [-0.176, 8.733, 20.406], [5.072, 5.233, 20.411], [3.708, 6.998, 18.53], [-0.13, 3.48, 22.361], [2.678, 3.479, 22.417], [3.557, 8.848, 16.644], [8.726, 1.607, 16.598], [10.0, 1.703, 18.285], [3.76, 3.654, 18.188], [6.488, -0.022, 20.895], [6.228, -0.046, 18.664], [8.918, -0.025, 18.506], [8.988, 3.566, 18.202], [2.678, -0.022, 22.417], [2.311, 7.102, 17.05], [-0.177, 1.733, 20.404], [2.352, 8.729, 20.602], [0.956, -0.017, 18.782], [9.075, 5.228, 21.991], [6.487, 3.479, 20.894], [5.072, 1.734, 20.41], [2.135, 3.242, 17.074], [1.043, 8.771, 16.823], [2.677, 6.978, 22.416], [10.095, 8.75, 18.29], [2.351, 5.229, 20.604], [10.019, 1.449, 15.262], [7.773, 9.6, 12.428], [6.18, 4.944, 11.779], [7.129, 10.456, 14.83], [3.401, 1.599, 16.799], [4.551, 8.039, 12.51], [3.876, 3.432, 9.76], [3.608, 0.595, 9.476], [8.135, 3.092, 13.364], [0.642, 5.475, 15.254], [6.23, 8.629, 16.734], [0.405, 5.321, 11.745], [5.014, 8.873, 15.23], [6.576, 5.245, 16.913]]}, "run_times": ["melt and quench of 2 cells with the learned potential PET-MAD, 64 runs (158 atoms): 2,067 to 6,569 s each on 4 vCPUs (AMD EPYC, Intel Xeon).", "r²SCAN relaxation, 126 runs (158 atoms): 96 to 869 s each on 16 vCPUs (AMD EPYC, Intel Xeon).", "HSE06 single point, 4 runs (158 atoms): 362 to 880 s each on 16 vCPUs (AMD EPYC, Intel Xeon)."]}